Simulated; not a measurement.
{"formula": "ZrTiMoO6", "space_group": "Pc", "property": "band gap and magnetic moments under pressure", "method": {"name": "r²SCAN+U (U = 1.4 eV on Ti and 2.7 eV on Mo), from cells of slightly less and more volume with the shape and atoms relaxed, at 0 K", "program": "dft", "known_error": "In our tests of r²SCAN on nine mostly stiff crystals without moments, the gap's dE/d ln V was on average 1.0 eV from the measured one and its dE/dP 7 meV per GPa, though a soft crystal's error per GPa can be many times that, and those tests say nothing of a magnet's slopes."}, "notes": ["The remaining notes are on the crystal's structure and ground state.", "The gap in r²SCAN+U may be too narrow, but a U on Mo or W can also open a gap in a crystal that is really a metal.", "r²SCAN+U can choose the wrong magnetic order, or give one to a crystal that really has none.", "With a U, an order of the d orbitals can distort a crystal far more than it really does."], "values": {"gap_slope_with_pressure_meV_per_GPa": -8.9, "gap_slope_with_log_volume_eV": 1.97, "least_direct_gap_slope_with_log_volume_eV": 1.97, "log_moment_slope_with_log_volume": 0.24, "hydrostatic_bulk_modulus_GPa": 221}, "structure": {"cell": {"a": 4.721, "b": 4.727, "c": 10.459, "beta": 116.15}, "sites": [["Zr", "2a", 0, 0.2488, 0], ["Ti", "2a", 0.3245, 0.2521, 0.3345], ["Mo", "2a", 0.6658, 0.2478, 0.6679], ["O", "2a", 0.0399, 0.0386, 0.8341], ["O", "2a", 0.3046, 0.4444, 0.4929], ["O", "2a", 0.3718, 0.0534, 0.1754], ["O", "2a", 0.6278, 0.4473, 0.8291], ["O", "2a", 0.6852, 0.069, 0.4979], ["O", "2a", 0.979, 0.447, 0.1764]], "relaxed_in": "r²SCAN+U (U = 1.4 eV on Ti and 2.7 eV on Mo)", "starting_structure": "a calculated one from the Alexandria database"}, "ground_state": {"method": "r²SCAN+U", "program": "dft", "energy_above_hull_meV_per_atom": 61, "band_gap_eV": 1.15, "magnetic_order": "ferromagnetic", "kind_of_order_is_decided_in_this_method": false}, "notes_on_the_results": {"notes": ["With 2% less and more volume (steps of 0.02 in ln V), and the shape and atoms relaxed, in the same magnetic order, the pressure changes by +4.66 and −4.19 GPa, which is a bulk modulus of 221 GPa. Each 1% of volume changes a by 0.40%, b by 0.39% and c by 0.23%, and the angles too.", "The r²SCAN+U gap changes by −37 meV when squeezed and by +42 meV when stretched, so dE/d ln V is 1.97 eV and dE/dP is −8.9 meV per GPa.", "The gap stays direct, so the least direct gap has nearly the same slope.", "The integral of the spin density's size, which is 0.24 μB per atom, changes by −0.47% when squeezed and by +0.50% when stretched, so d ln m/d ln V is 0.24. The net moment doesn't change.", "The remaining notes are on the crystal's structure and ground state.", "The crystal's relaxation began in space group P4_2nm with 18 atoms in the primitive cell, and didn't keep that symmetry.", "The gap depends on the magnetic order: on the k-points of the final runs in r²SCAN+U, an order with opposed spins at +1.4 meV per Mo has a gap about 0.4 eV wider than the given order's."]}, "run_times": {"this_property": ["r²SCAN+U relaxation in a fixed cell, 7 runs (36 atoms, 90 k-points, spin-polarised): from 1.9 min (5 steps) to 14 min (7 steps) on 16 vCPUs, summing to 46 min.", "r²SCAN+U single point, 3 runs (18 atoms, 180 k-points, spin-polarised): 18 to 52 s each on 16 vCPUs, summing to 1.8 min.", "r²SCAN+U single point with band energies, 3 runs (18 atoms, 180 k-points, bands at 58 k-points, spin-polarised): 19 to 51 s each on 16 vCPUs, summing to 1.9 min.", "Together these used 13 vCPU-hours."]}}